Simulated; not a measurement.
{"formula": "Sr2CdGe2OS6", "space_group": "P-42_1m", "property": "relaxed structure and ground state", "method": {"name": "r²SCAN", "program": "ABINIT 10.8.3", "in_general": "The crystal is relaxed with density functional theory in ABINIT, a plane-wave PAW code, using r²SCAN, a meta-GGA functional, with spin. DFT starts from a learned potential's guess (PET-MAD or PET-OMat) where that lies near the starting structure, and from the starting structure too where the guess goes far. A few collinear magnetic orders are tried wherever a moment survives, and the relaxation keeps the starting symmetry unless such an order lowers it. All this is at 0 K, for perfectly ordered crystals, without zero-point energy, spin–orbit coupling, a Hubbard U or long-range dispersion forces. ABINIT's PAW files are the JTH set, which was made with PBE.", "caveats": ["With this program's PAW files, the formation energies of some oxides, nitrides and fluorides lay 0.04 to 0.07 eV per atom from another program's in tests."]}, "values": {"volume_Å3_per_atom": 24.33, "density_g_per_cm3": 3.65, "formation_energy_eV_per_atom": -1.41, "band_gap_eV": 2.85, "least_direct_gap_eV": 2.92, "magnetic_order": "none"}, "structure": {"cell": {"a": 9.671, "c": 6.243}, "sites": [["Sr", "4e", 0.1556, 0.6556, 0.4881], ["Cd", "2a", 0, 0, 0], ["Ge", "4e", 0.376, 0.876, 0.0948], ["O", "2c", 0, 0.5, 0.7872], ["S", "4e", 0.3663, 0.8663, 0.7501], ["S", "8f", 0.0625, 0.1846, 0.7341]], "relaxed_in": "r²SCAN", "starting_structure": "a measured one from the Crystallography Open Database", "before_relaxation": {"space_group": "P-42_1m", "cell": {"a": 9.608, "c": 6.208}, "sites": [["Sr", "4e", 0.1563, 0.6563, 0.4885], ["Cd", "2a", 0, 0, 0], ["Ge", "4e", 0.3757, 0.8757, 0.0952], ["O", "2c", 0, 0.5, 0.7896], ["S", "4e", 0.3658, 0.8658, 0.75], ["S", "8f", 0.0624, 0.1842, 0.734]]}}, "measured": ["The calculation began from the structure of COD 7245028 (Tian et al., RSC Advances, 2022, doi:10.1039/D2RA02605H)."], "notes_on_the_results": {"notes": ["Relaxed Sr₂CdGe₂OS₆: space group P-42_1m, 24 atoms in the primitive cell, 24.33 Å³ per atom, 3.65 g/cm³", "Neighbours: Sr has 1 O at 2.83 Å and 7 S at 3.03 to 3.31 Å. Cd has 4 S at 2.51 Å [CdS₄ tetrahedron, angles 97 to 116°]. Ge has 1 O at 1.85 Å and 3 S (1 at 2.16 and 2 at 2.22 Å) [GeOS₃ tetrahedron, angles 100 to 117°]. O has 2 Ge at 1.85 Å (133° apart) and 2 Sr at 2.83 Å. S1 has 1 Ge at 2.16 Å and 3 Sr (2 at 3.18 and 1 at 3.31 Å). S2 has 1 Ge at 2.22 Å, 1 Cd at 2.51 Å (Ge–S–Cd 110°) and 2 Sr at 3.03 and 3.07 Å. The shortest Ge–Ge distance is 3.39 Å, Sr–Ge 3.77 Å and Cd–Ge 3.87 Å.", "Formation energy: −1.410 eV per atom, from fcc Sr (space group Fm-3m, ferromagnetic in r²SCAN, unlike the real metal; the moments lower it by about 8 meV per atom), hcp Cd (space group P6_3/mmc), Ge (space group Fd-3m), O₂ molecules and orthorhombic S₈ (space group Fddd).", "Magnetism: no moments survive from a start with parallel spins.", "Band gap (r²SCAN): 2.85 eV, indirect, from Z to Γ. The least direct gap is 2.92 eV, at Γ."]}, "run_times": {"this_calculation": ["The learned potential PET-MAD, first guess at the structure, which DFT may not use (24 atoms): 12 s on 4 vCPUs (AMD EPYC).", "ABINIT, r²SCAN single point, 2 runs (24 atoms): 6.5 min (45 k-points) and 9.6 min (8 k-points, spin-polarised, light settings) on 16 vCPUs (Intel Xeon).", "The learned potential PET-OMat, finite-difference Hessian to precondition DFT's relaxation (24 atoms): 10 s on 4 vCPUs (AMD EPYC).", "ABINIT, r²SCAN relaxation (24 atoms, 8 k-points, 3 steps): 14 min on 16 vCPUs (Intel Xeon).", "ABINIT, r²SCAN single point with band energies (24 atoms, 16 k-points, bands at 59 k-points): 81 min on 16 vCPUs (Intel Xeon).", "Together these used 30 vCPU-hours."]}}